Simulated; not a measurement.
{"formula": "CaRuO3", "space_group": "Pnma", "property": "Raman spectrum", "method": {"name": "harmonic modes at Γ, from force constants by displacements in r²SCAN", "program": "The DFT code, with our own scripts for the modes and their symmetries", "known_error": "In our tests on 8 metals, half of 23 measured Raman lines were met within 2.1%, but three were 13 to 15% off."}, "notes": ["The lines' areas aren't calculated.", "Scattering by magnons is left out.", "The k-points can move a metal's low modes far: in our tests a denser mesh raised one by half in one metal, and made a large imaginary one real in another.", "The remaining notes are on the crystal's structure and ground state.", "Without a U, r²SCAN can turn an insulating oxide or halide with moments into a metal.", "r²SCAN can give a metal moments that are too large, or that the real one lacks, and can choose the wrong order."], "caution": "Some of these results are doubtful; see the notes after them.", "structure": {"cell": {"a": 5.548, "b": 7.655, "c": 5.338}, "sites": [["Ca", "4c", 0.0599, 0.25, 0.4836], ["Ru", "4a", 0, 0, 0], ["O", "4c", 0.4735, 0.25, 0.5963], ["O", "8d", 0.2024, 0.5482, 0.6976]], "relaxed_in": "r²SCAN", "starting_structure": "a measured one from the Crystallography Open Database"}, "values": {"lines_allowed_by_symmetry": 24, "strongest_line_cm-1": null, "strongest_line_percent_of_area": null, "strongest_line_efficiency_1e-9_per_cm_per_sr": null, "total_efficiency_1e-9_per_cm_per_sr": null, "lines": [{"frequency_cm-1": 171, "symmetry": "Ag", "kinetic_energy_and_motion": "Ca 81%, O 19%"}, {"frequency_cm-1": 184, "symmetry": "Ag", "kinetic_energy_and_motion": "O 66%, Ca 34%"}, {"frequency_cm-1": 256, "symmetry": "Ag", "kinetic_energy_and_motion": "Ca 61%, O 39%"}, {"frequency_cm-1": 273, "symmetry": "Ag", "kinetic_energy_and_motion": "O 91%"}, {"frequency_cm-1": 369, "symmetry": "Ag", "kinetic_energy_and_motion": "O 87%"}, {"frequency_cm-1": 396, "symmetry": "Ag", "kinetic_energy_and_motion": "O 98%"}, {"frequency_cm-1": 517, "symmetry": "Ag", "kinetic_energy_and_motion": "O 100%; stretches Ru–O"}, {"frequency_cm-1": 585, "symmetry": "B1g", "kinetic_energy_and_motion": "O 100%; stretches Ru–O"}, {"frequency_cm-1": 617, "symmetry": "B3g", "kinetic_energy_and_motion": "O 100%; stretches Ru–O"}], "other_lines_cm-1": [168, 187, 201, 228, 232, 253, 286], "optical_modes_by_where_symmetry_allows_them": {"Raman": "7Ag + 5B1g + 7B2g + 5B3g", "infrared": "9B1u + 7B2u + 9B3u", "neither Raman nor infrared": "8Au"}}, "ground_state": {"method": "r²SCAN", "program": "dft", "energy_above_hull_meV_per_atom": 0, "magnetic_order": "ferromagnetic"}, "notes_on_the_results": {"notes": ["Of the 24 lines, 9 are described in full, and 8 of the highest aren't listed at all.", "In r²SCAN the crystal has no gap, so any laser would be in resonance.", "A separate calculation of its harmonic spectrum, by frozen waves, found no imaginary mode at its own wavevectors.", "The remaining notes are on the crystal's structure and ground state.", "The ground state leaves out spin–orbit coupling, which is strong on Ru, and can change or remove the moments, and with them the order and any gap."]}, "run_times": {"this_property": ["r²SCAN finite-difference Γ-point phonons with their ground state (20 atoms, 392 k-points, spin-polarised): 40 min on 16 vCPUs (Intel Xeon)."]}}